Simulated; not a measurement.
{"formula": "TaCo2", "space_group": "P6_3/mmc", "property": "magnetic ground state among collinear orders", "method": {"name": "r²SCAN", "program": "dft", "known_error": "On metals of V to Ni other than oxides and halides in our tests, it told rightly whether a magnet has a net moment or is an antiferromagnet in 82 of 96, made strong magnets' net moments 14% too large on average, and gave moments to 13 of 22 that have no magnetic order. Its competing phases and elements may have used any of our builds. Put on one zero, their energies agreed within 0.13 meV per atom in nine of ten, but about one magnetic run in fifty ended in another state."}, "notes": ["The moments are spins alone, and a site's is that within a sphere whose radius is about 0.4 of its atom's shortest bond.", "A label such as Ta1 counts that element's sites, in the structure's order.", "The values with spin–orbit coupling rest on a further run, with no atom moved and the spins started along c. All the others leave it out.", "The polarisation is averaged over about 0.1 eV.", "Moments that are too large can reverse the polarisation's sign, as they do in iron.", "r²SCAN puts the magnetic metals Cr, Fe and Co too low in energy beside many of their compounds, so one that has been made can seem unstable, most of all where that element is among its competing phases.", "In our tests r²SCAN made most magnetic metals' net moments too large, a few by over half. A weak moment can be several times too large, and even a large one may not be real."], "caution": "Some of these results are doubtful; see the notes after them.", "structure": {"cell": {"a": 4.775, "c": 15.626}, "sites": [["Ta", "4e", 0, 0, 0.0947], ["Ta", "4f", "1/3", "2/3", 0.1563], ["Co", "4f", "1/3", "2/3", 0.6246], ["Co", "6g", 0.5, 0, 0], ["Co", "6h", 0.8359, 0.6718, 0.25]], "relaxed_in": "r²SCAN", "starting_structure": "a calculated one from the Materials Project"}, "values": {"magnetic_order": "ferromagnetic", "kind_of_order_is_decided_in_this_method": true, "net_moment_μB_per_formula_unit": 3.27, "magnetisation_T": 0.99, "site_moments_μB": {"Ta1": 0.2, "Ta2": 0.2, "Co1": 1.64, "Co2": 1.58, "Co3": 1.62}, "spin_polarisation_at_fermi_level_percent": 19, "with_spin_orbit": {"sizes_of_spin_moments_μB": {"Ta": 0.18, "Co": 1.6}, "net_spin_moment_μB_per_formula_unit": 3.23}, "without_it_on_the_same_k_points": {"sizes_of_spin_moments_μB": {"Ta": 0.2, "Co": 1.61}, "net_spin_moment_μB_per_formula_unit": 3.26}, "list_of_orders": [{"order": "parallel spins", "energy_meV_per_magnetic_atom": 0}, {"order": "spins opposed in 1/3 of the Co1–Co2 pairs at 2.39 Å and none of the Co1–Co3 pairs at 2.41 Å", "energy_meV_per_magnetic_atom": 22}, {"order": "spins opposed in all of the Co1–Co2 pairs at 2.39 Å and all of the Co1–Co3 pairs at 2.41 Å", "energy_meV_per_magnetic_atom": 35}]}, "ground_state": {"method": "r²SCAN", "program": "dft", "energy_above_hull_meV_per_atom": 43}, "notes_on_the_results": {"notes": ["By their coarse meshes of k-points, the list's energies can be several meV off.", "Another structure of this formula, one built by analogy in space group I4/mmm, lies 21 meV per atom below the crystal.", "Another structure of this formula, a measured one (COD 1525074) in space group Fd-3m, lies 9 meV per atom below the crystal.", "This is the lowest state found from 11 collinear starts. The list's distances and energies, per Co, are from rougher runs with fewer k-points, on the structure relaxed from parallel spins. With the two compared states relaxed and with the full k-points, the best other state (spins opposed in all of the Co1–Co2 pairs at 2.39 Å and all of Co1–Co3 at 2.41 Å) lies 5.5 meV per Co higher. The list leaves out further states, from +39 up.", "The best other state, which lay at +35 meV per Co in the rougher runs, has relaxed into a structure that differs from the ground state's by a strain of up to 3.7% and shifts of up to 0.07 Å. A start with parallel spins that is relaxed from there reaches no clearly lower form."]}}